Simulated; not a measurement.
{"formula": "GdMoO4Br", "space_group": "P-1", "property": "magnetic ordering temperature, exchange couplings and magnons", "method": {"name": "r²SCAN fit to collinear orders' energies, with a classical Monte Carlo", "program": "The DFT code and UppASD 6.0.2", "known_error": "Our tests had too few crystals with such spins to give its error."}, "notes": ["These values belong to the calculated collinear order, which may well not be the real one, and another order would have others.", "The couplings are from the energies of collinear orders, with the relaxed crystal held. 15 runs were made, in cells of up to 56 atoms. The k-meshes have 12 to 20 points.", "The Curie–Weiss temperature is much rougher than an ordering temperature, and can have the wrong sign where couplings compete.", "A coupling's neighbours are the number of such pairs that an atom of its first site has, on average.", "With the same couplings, quantum spins S would have mean-field and Curie–Weiss temperatures (S + 1)/S times as large as these classical ones.", "The model leaves out the spins' dipolar energy, which matters where they order at a few kelvin.", "An element's sites are numbered as they come in the structure.", "The remaining notes are on the crystal's structure and ground state.", "The gap in r²SCAN is typically 20 to 30% too narrow, by our tests.", "r²SCAN can choose the wrong magnetic order, or give one to a crystal that really has none."], "caution": "The crystal's structure or ground state is in some doubt; see the notes after the results.", "structure": {"cell": {"a": 6.911, "b": 7.283, "c": 11.048, "alpha": 105.4, "beta": 107.39, "gamma": 92.94}, "sites": [["Gd", "2i", 0.1099, 0.3487, 0.2323], ["Gd", "2i", 0.1474, 0.1226, 0.7316], ["Mo", "2i", 0.2314, 0.814, 0.1336], ["Mo", "2i", 0.2742, 0.5929, 0.6289], ["O", "2i", 0.1047, 0.0173, 0.1795], ["O", "2i", 0.1236, 0.6516, 0.2006], ["O", "2i", 0.1586, 0.7932, 0.7003], ["O", "2i", 0.1688, 0.7291, 0.9612], ["O", "2i", 0.1729, 0.5091, 0.4547], ["O", "2i", 0.2125, 0.4184, 0.7009], ["O", "2i", 0.4609, 0.3527, 0.3276], ["O", "2i", 0.5031, 0.1323, 0.7937], ["Br", "2i", 0.2422, 0.014, 0.482], ["Br", "2i", 0.31, 0.2869, 0.0207]], "relaxed_in": "r²SCAN", "starting_structure": "a calculated one from the Materials Project"}, "values": {"curie_temperature_K": 0.66, "mean_field_temperature_K": 1.6, "curie_weiss_temperature_K": -1.0, "model_keeps_the_order": true, "magnon_bandwidth_meV": 0.19, "mean_spins_with_what_they_induce_μB": {"Gd1": 7.0, "Gd2": 7.0}, "chief_couplings": [{"pair": "Gd1–Gd2", "distance_Å": 3.95, "neighbours": 1, "spins": "opposed", "J_meV": -0.2}, {"pair": "Gd1–Gd2", "distance_Å": 4.3, "neighbours": 1, "spins": "opposed", "J_meV": -0.02}, {"pair": "Gd1–Gd2", "distance_Å": 5.43, "neighbours": 1, "spins": "opposed", "J_meV": -0.06}, {"pair": "Gd1–Gd2", "distance_Å": 6.1, "neighbours": 1, "spins": "opposed", "J_meV": -0.04}, {"pair": "Gd2–Gd2", "distance_Å": 4.7, "neighbours": 1, "spins": "parallel", "J_meV": 0.18}, {"pair": "Gd1–Gd1", "distance_Å": 5.93, "neighbours": 1, "spins": "parallel", "J_meV": -0.06}]}, "ground_state": {"method": "r²SCAN", "program": "dft", "energy_above_hull_meV_per_atom": 0, "magnetic_order": "ferrimagnetic", "kind_of_order_is_decided_in_this_method": false}, "notes_on_the_results": {"notes": ["They are fitted to E = −Σ J e·e over pairs of unit vectors, so a positive J favours parallel spins. There are 8 couplings, out to 6.1 Å, which take in those of longer bonds. Of the couplings, 2 are too small to tell from none, and taken as none. The fit misses the energies by 0.01 meV per spin, where those energies span 0.37 meV per spin.", "All of one atom's couplings add up to: Gd1 +0.26, Gd2 +0.50 meV. In such a sum each counts as positive where it favours this order. In the model, parallel spins lie 0.32 meV per spin above this order, with the structure held.", "In the model this order is stable against every small turn, so no spiral, canting or other order lies lower.", "The magnons are from linear spin-wave theory without anisotropy, and long waves travel at 0.05 km/s in the fastest direction and 0.02 in the slowest.", "The remaining notes are on the crystal's structure and ground state.", "Learned potentials relaxed some other structures of this formula and put them higher, and DFT didn't calculate them, so one may still be lower.", "The magnetic order is undecided, since the lowest states are too close to rank with confidence. Its opposed Gd moments are equal, as in an antiferromagnet, and it counts as ferrimagnetic only because no symmetry relates their sites."]}, "run_times": {"this_property": ["r²SCAN single point, 15 runs (spin-polarised): from 16 s (28 atoms, 20 k-points) to 59 s (56 atoms, 12 k-points) on 16 vCPUs (AMD EPYC), summing to 8.3 min.", "UppASD, classical Heisenberg Monte Carlo temperature scan with the model's ground state and spin waves (4 spins and 10 couplings per cell, supercells of some thousands of spins): 31 s on 16 vCPUs (Intel Xeon).", "Together these used 2.4 vCPU-hours."]}}